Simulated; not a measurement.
{"formula": "Ca3Pt2Si4", "space_group": "C2/m", "property": "optical response and colour of a metal", "method": {"name": "r²SCAN", "program": "dft", "known_error": "In our tests on 21 metals, its reflectance near 633 nm missed the measured one by 4 percentage points in the median, but by 19 to 28 in copper, TiN and AuAl₂, and in an earlier test by 38 in VN."}, "notes": ["The spectrum is that of independent particles, without local fields or spin–orbit coupling. The free electrons' damping isn't calculated, but taken as 0.1 eV. The transitions between bands are smeared by 0.1 eV, and their lifetimes, which would smooth peaks and dips, are left out.", "A reflectance is a flat surface's at normal incidence, and the colour is that of its mirror reflection in daylight. They and ε are means over polarisations. The film is free-standing and has that mean ε, and the sunlight is AM1.5G. The sphere is far smaller than the wavelength, and a value for a range is a mean over photon energy. The dip is the lowest clear local minimum from 390 to 750 nm, and its place is only rough.", "The lowest plasmon is taken as the first energy at which ε₁ rises through zero with an ε₂ under 2, or under 5 if that zero is sharp. The strongest peak of energy loss can lie far higher. Over 8 eV ε₁ often grazes zero, so the plasmon can be many eV wide, and another zero could have counted. Its energy hasn't been tested against measurement."], "values": {"unscreened_plasma_energy_of_free_electrons_eV": 3.91, "least_unscreened_plasma_energy_over_polarisations_eV": 2.67, "polarisation_of_plasmon_and_onset": "in the direction in which the crystal conducts best", "lowest_plasmon_eV": 15.1, "interband_onset_eV": null, "reflectance_percent": {"450 nm": 42, "550 nm": 43, "633 nm": 50, "650 nm": 51}, "permittivity_at_633_nm": {"ε1": -2.0, "ε2": 13}, "dip_in_reflectance": {"wavelength_nm": 490, "reflectance_percent": 39}, "interband_ε2": {"0.5 eV": 41, "0.75 eV": 30, "1 eV": 23, "1.25 eV": 20, "1.5 eV": 17, "2 eV": 12, "3 eV": 12, "5 eV": 5.8}, "plasmonic_quality_−ε1/ε2_at_633_nm": 0.15, "colour_CIELAB": {"L*": 72, "a*": 5, "b*": 2, "C*": 6}, "sunlight_absorbed_by_an_opaque_piece_percent": 48, "daylight_through_a_10_nm_film_percent": 38, "width_of_hyperbolic_range_eV": 0.0, "absorption_of_a_small_sphere_in_water_um2_per_um3": {"400 to 700 nm": 19, "700 to 1350 nm": 7.1}, "mean_interband_ε2_from_800_to_2500_nm": 25}, "structure": {"cell": {"a": 10.955, "b": 4.059, "c": 8.647, "beta": 108.67}, "sites": [["Ca", "2a", 0, 0, 0], ["Ca", "4i", 0.3915, 0, 0.3138], ["Pt", "4i", 0.3292, 0, 0.6932], ["Si", "4i", 0.1416, 0, 0.4322], ["Si", "4i", 0.2786, 0, 0.9397]], "relaxed_in": "r²SCAN", "starting_structure": "a calculated one from the Alexandria database"}, "ground_state": {"method": "r²SCAN", "program": "dft", "energy_above_hull_meV_per_atom": 85, "magnetic_order": "none"}, "notes_on_the_results": {"notes": ["The free electrons' plasma energy is 3.91 eV (5.2 along b, 3.5 at 16° from c and 2.7 at 34° from a). The plasmon is given for light polarised in the direction in which the crystal conducts best. That polarisation's ε₁ first rises through zero at 2.50 eV, but with an ε₂ of 9.5 that is too damped to count as a plasmon. The lowest zero that is sharp, or has little loss, is the plasmon at 15.10 eV.", "For light polarised in the direction in which the crystal conducts best, the ε₂ of the transitions between bands is already over 1 at 0.3 eV, the lowest energy that is looked at, so no onset is given. A clear window, in which it stays under 1 just above the plasmon, is looked for only where the plasmon lies under 5 eV.", "At 633 nm, by axis, ε is −6.8 + 15i along b, −2.8 + 12i at 32° from c and 3.8 + 12i at 51° from a. Depending on the polarisation, the reflectance runs from 41 to 60%, a contrast of 19 points.", "The absorption of a small sphere of it in water has no strong, clear peak between 0.5 and 5 eV, but rises to 66 μm² per μm³ by 5 eV. The sphere's plasmon needs ε₁ near −3.5 and a small ε₂.", "From 2.72 eV to 7.88 eV, ε₁ is negative for one polarisation and positive for another, and that is the widest of several such stretches. But to count as hyperbolic it has to be larger in size than ε₂ in both, and no such range is 0.05 eV wide. Within that stretch it comes nearest at 3.26 eV, where ε is −3.8 + 12i along b and 2.7 + 8.6i at 6° from a.", "The remaining notes are on the crystal's structure and ground state.", "Another structure of this formula, one from Alexandria in space group C2/m too but with its atoms arranged differently, lies 74 meV per atom below the crystal."]}, "run_times": {"this_property": ["r²SCAN single point with independent-particle optics (9 atoms, 384 k-points, 121 bands, k·p interpolation between the k-points): 61 s on 16 vCPUs (Intel Xeon)."]}}